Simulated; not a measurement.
{"material": "P6₃/mcm Ti₅Si₃(0001) on P6₃/mmc Sm(0001)", "family": "joints between two conductors", "design": {"substrate": "Sm", "film": "Ti5Si3", "fit": 1}, "method": "One abrupt interface between two stoichiometric slabs in vacuum, at 0 K, with the film strained to the substrate. Indices are on the axes of each space group's standard setting. Each crystal was relaxed beforehand in r²SCAN+rVV10 in VASP. The learned potential PET-MAD ranked its faces and endings, and with D3 chose the arrangement, and but for magnetic metals and some other magnets set the film's thinning and inner displacements and each slab's far face, which DFT holds as they are. r²SCAN+rVV10 in our DFT code (PAW, 480 eV, dipole correction) relaxed up to 6 Å on each side of the interface, and the same atoms of each slab alone, for up to three pairs of endings. The values are those of the pair with the highest work of separation less the cost of its two cuts, which is the potential's less what the bare slabs gain in DFT.", "check_against_measurements": {"summary": "The works were compared with published values for 30 pairs. The 6 pairs of solid elements, whose values rest on estimated surface energies, were 0.27 J/m² off (root mean square), but the 24 of a metal on a carbide, nitride or boride, mostly measured as liquid drops and then raised by 28% (the median by which the solid metals' calculated surface energies exceed their liquids' measured surface tensions), were 1.3 J/m² too high on average, and their differences hardly beat predicting none (1.15 against 1.26 J/m²). The work functions of 41 faces, nearly all of elements, were 0.31 eV off, and 0.11 eV too low on average. Works between other compounds, and the distance, are unchecked. About a fifth of the library was added after this comparison: most of its magnets, ordered alloys and semimetals, every crystal of over 24 atoms, and those with Pr, Nd or a noble gas.", "properties": {"work of separation": {"bar": "missed, with an error in a change of 1.18 J/m², against a bar of 0.45 and 1.44 for predicting no change", "least_change_taken_as_resolved": "1.45 J/m²"}, "contact potential": {"bar": "missed, with an error in a change of 0.41 eV, against a bar of 0.30 and 0.82 for predicting no change", "least_change_taken_as_resolved": "0.45 eV"}}}, "known_limit": "Where our DFT code holds a lanthanide's 4f shell in the core, it uses pslibrary's PAW files with an added f projector. That projector was set by agreement with VASP, so a repeat in VASP isn't wholly independent.", "warnings": ["The 4f electrons of Sm are held in the core, as for a trivalent atom, by pslibrary's PAW files with an added f projector that was set by agreement with VASP.", "Nothing tests how far the two crystals would react in time, or whether this interface could be grown. Other faces, endings or oxygen contents can give very different values."], "substrate": {"formula": "Sm", "space_group": "P6_3/mmc", "lattice_lengths_A": [3.631, 3.631, 11.685], "face": "(0001)", "cells_in_the_ending": 1, "outer_planes_before_relaxing": "Sm, Sm at 2.9 Å", "bare_work_function_eV": 3.37}, "film": {"formula": "Ti5Si3", "space_group": "P6_3/mcm", "lattice_lengths_A": [7.44, 7.44, 5.104], "face": "(0001)", "cells_in_the_ending": 1, "outer_planes_before_relaxing": "Ti₃Si₃, Ti₂ at 1.3 Å, Ti₃Si₃ at 2.6 Å", "on_the_relaxed_bare_face": "each element's outermost atom lies at a depth of 0.0 Å for Si and 0.2 Å for Ti", "note": "The lattice lengths are the unstrained crystal's, and the bare levels the strained film's.", "bare_work_function_eV": 4.42}, "fit": "1 cell of Ti₅Si₃(0001) on 4 of Sm(0001), with [2-1-10] along [11-20], in 45.7 Å² and 56 atoms; the film is strained by −2.4% and −2.4% in the plane and +1.1% along its normal", "values": {"work_of_separation_J_per_m2": 2.84, "shortest_distance_across_A": 2.84, "contact_potential_eV": 1.05}, "standard_errors": {"work_of_separation_J_per_m2": 0.03, "contact_potential_eV": 0.64, "shortest_distance_across_A": 0.03}, "definitions": {"work_of_separation_J_per_m2": "The energy to part the interface into two relaxed slabs, with the film still strained.", "shortest_distance_across_A": "The shortest distance between an atom of the substrate and one of the film.", "contact_potential_eV": "The film's work function less the substrate's, on the bare faces that join.", "standard_errors": "Rough allowances for tied endings, a field in a slab, charge in r²SCAN's bands or a semimetal's gap on the k-mesh. They aren't statistical, and leave out the method's own error."}, "search": ["the learned potential PET-MAD, with D3's dispersion, relaxed 32 placings of 3 pairs of endings, and has a work of separation of 3.03 J/m² for this one", "Sm ends, before relaxing and in one cell of its face, in Sm, Sm at 2.9 Å", "Ti₅Si₃ ends, before relaxing and in one cell of its face, in Ti₃Si₃, Ti₂ at 1.3 Å, Ti₃Si₃ at 2.6 Å", "the potential has no spin, and was given Y in place of Sm"], "other_endings": ["in the same DFT with Ti₅Si₃ ending in Ti, Ti₃Si₃ at 1.3 Å, Ti₂ at 2.6 Å (the cut goes through a plane of Ti₂, and leaves it partly filled, with Ti), which ranks 0.01 J/m² behind: contact potential −0.22 eV and work of separation 2.91 J/m², with a bare work function of 3.15 eV for Ti₅Si₃ and Ti–Sm nearest across (its joined cell's furthest atom, of Sm, moved 0.52 Å)", "in the same DFT with Ti₅Si₃ ending in Ti₂, Ti₃Si₃ at 1.3 Å, Ti₂ at 2.6 Å, which ranks 0.28 J/m² behind: contact potential −0.56 eV and work of separation 2.59 J/m², with a bare work function of 2.80 eV for Ti₅Si₃ and Ti–Sm nearest across (its joined cell's furthest atom, of Sm, moved 0.65 Å)", "another pair of endings ties with the first, in this ranking or in the potential's alone, so its values could have come first"], "bonding": "shortest distance across 2.84 Å (Si–Sm, the film's atom first); contacts within 1.17 times their covalent radii and 0.7 Å of both atoms' shortest: Si–Sm 19.7 per nm² at 2.84–3.47 Å, Ti–Sm 15.3 per nm² at 2.90–3.46 Å", "structure": {"cell_A": [[7.263, 0.0, 0.0], [-3.631, 6.29, 0.0], [0.0, 0.0, 35.84]], "symbols": "Sm Sm Sm Sm Sm Sm Sm Sm Sm Sm Sm Sm Sm Sm Sm Sm Ti Ti Ti Ti Ti Si Si Si Ti Ti Ti Ti Ti Si Si Si Ti Ti Ti Ti Ti Si Si Si Ti Ti Ti Ti Ti Si Si Si Ti Ti Ti Ti Ti Si Si Si", "substrate_atoms": 16, "positions_from_the_learned_potential_A": [[0.0, 2.09, 6.62], [0.01, 0.0, 9.4], [1.86, 0.98, 12.29], [7.03, 0.19, 14.85], [-1.81, 5.23, 6.62], [-1.81, 3.15, 9.4], [0.08, 4.18, 12.43], [-1.84, 3.72, 15.49], [3.63, 2.09, 6.62], [3.64, 0.0, 9.4], [5.4, 1.17, 12.21], [3.83, 0.08, 15.16], [1.82, 5.23, 6.62], [1.82, 3.15, 9.4], [3.6, 4.18, 12.34], [1.83, 2.81, 15.5], [1.8, 2.3, 29.22], [-1.83, 4.38, 29.22], [3.65, 0.19, 27.75], [-0.93, 1.74, 27.75], [2.7, 4.94, 27.75], [1.06, 0.19, 28.01], [0.36, 3.99, 28.01], [4.0, 2.69, 28.0], [-1.83, 4.39, 26.66], [1.81, 2.29, 26.66], [-0.02, 0.19, 25.35], [0.91, 4.92, 25.35], [4.54, 1.75, 25.35], [2.58, 0.19, 25.3], [-0.39, 2.67, 25.31], [3.24, 4.0, 25.31], [1.81, 2.29, 24.05], [-1.83, 4.39, 24.05], [3.65, 0.19, 22.76], [-0.93, 1.75, 22.77], [2.7, 4.94, 22.76], [1.04, 0.19, 22.76], [0.37, 4.0, 22.76], [4.0, 2.67, 22.77], [-1.84, 4.36, 21.47], [1.81, 2.31, 21.47], [-0.04, 0.19, 20.19], [0.92, 4.92, 20.21], [4.55, 1.74, 20.23], [2.58, 0.19, 20.3], [-0.38, 2.68, 20.14], [3.25, 3.98, 20.11], [1.8, 2.19, 18.79], [-1.8, 4.48, 18.78], [3.84, 0.19, 18.0], [-0.88, 1.65, 17.72], [2.76, 4.99, 17.68], [1.29, 0.19, 17.19], [0.37, 3.99, 17.59], [4.0, 2.68, 17.67]], "relaxed_positions_A": [[0.0, 2.09, 6.62], [0.01, 0.0, 9.4], [1.84, 0.99, 12.31], [7.01, 0.22, 14.88], [-1.81, 5.23, 6.62], [-1.81, 3.15, 9.4], [0.06, 4.2, 12.42], [-1.86, 3.71, 15.5], [3.63, 2.09, 6.62], [3.64, 0.0, 9.4], [5.36, 1.2, 12.23], [3.83, 0.07, 15.16], [1.82, 5.23, 6.62], [1.82, 3.15, 9.4], [3.56, 4.19, 12.33], [1.83, 2.78, 15.53], [1.8, 2.3, 29.29], [-1.83, 4.38, 29.29], [3.65, 0.19, 27.82], [-0.93, 1.74, 27.82], [2.7, 4.94, 27.82], [1.06, 0.19, 28.09], [0.36, 3.99, 28.08], [3.99, 2.69, 28.08], [-1.83, 4.39, 26.73], [1.81, 2.29, 26.73], [-0.02, 0.19, 25.42], [0.91, 4.92, 25.42], [4.54, 1.75, 25.42], [2.58, 0.19, 25.38], [-0.4, 2.67, 25.38], [3.24, 4.0, 25.38], [1.8, 2.29, 24.12], [-1.83, 4.38, 24.12], [3.65, 0.19, 22.83], [-0.93, 1.74, 22.84], [2.7, 4.93, 22.83], [1.04, 0.19, 22.83], [0.37, 4.0, 22.83], [4.0, 2.67, 22.84], [-1.84, 4.35, 21.53], [1.81, 2.32, 21.52], [-0.03, 0.18, 20.2], [0.93, 4.91, 20.28], [4.56, 1.75, 20.31], [2.59, 0.19, 20.38], [-0.38, 2.68, 20.18], [3.26, 3.97, 20.13], [1.79, 2.15, 18.86], [-1.81, 4.51, 18.86], [3.88, 0.2, 18.06], [-0.88, 1.68, 17.78], [2.75, 4.97, 17.73], [1.25, 0.17, 17.29], [0.36, 3.99, 17.69], [4.0, 2.7, 17.79]], "largest_force_eV_per_A": 0.02}, "run_times": ["structure search with the learned potential PET-MAD and D3 (56 atoms): 119 s on 16 vCPUs (Intel Xeon).", "r²SCAN+rVV10 relaxation of a slab in our DFT code, 6 runs (40 to 56 atoms): 70 to 207 s each on 16 vCPUs (AMD EPYC, Intel Xeon).", "r²SCAN+rVV10 single point of a slab in our DFT code, 6 runs (40 to 56 atoms): 38 to 178 s each on 16 vCPUs (AMD EPYC, Intel Xeon).", "r²SCAN+rVV10 relaxation of a slab in our DFT code (16 atoms): 68 s on 16 vCPUs (AMD EPYC).", "r²SCAN+rVV10 single point of a slab in our DFT code (16 atoms): 42 s on 16 vCPUs (AMD EPYC)."]}